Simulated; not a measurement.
{"formula": "Ti", "space_group": "P6_3/mmc", "property": "sound speeds, the Debye temperature, and rough estimates of the thermal conductivity", "method": {"name": "Christoffel's equation for sound, starting from the crystal as relaxed in optB86b-vdW", "program": "VASP 6.6.1", "run_in": "optB86b-vdW", "by_quantity": ["Debye temperature, longitudinal speed of sound, transverse speed of sound: optB86b-vdW, from the elastic constants"], "in_general": "The elastic constants, from strained cells in the ground state's own method, give the speeds and the Debye temperature. Cahill's model gives the conductivity of a glass, and Slack's formula a rough one for the crystal, with no scattering calculated and the anharmonicity guessed from Poisson's ratio. In our test on 51 measured crystals, with r²SCAN's elastic constants, Slack's was typically off by a factor of 2.6, either way. The ground state's own program gives the stresses. Our own scripts fit the elastic constants to them, and apply the published formulas."}, "values": {"longitudinal_sound_speed_of_a_polycrystal_in_km/s": 6.19, "shear_sound_speed_of_a_polycrystal_in_km/s": 3.17, "Debye_mean_of_the_sound_speeds_in_km/s": 3.54, "highest_sound_speed_in_any_direction_in_km/s": 6.43, "lowest_sound_speed_in_any_direction_in_km/s": 2.99, "acoustic_impedance_of_a_polycrystal_in_MRayl": 29.1, "Debye_temperature_from_the_elastic_constants_in_K": 411, "least_lattice_thermal_conductivity_at_300_K_by_Cahill's_model_in_W/(m_K)": 0.92, "lattice_thermal_conductivity_at_300_K_by_Slack's_formula_in_W/(m_K)": null}, "structure": {"cell": {"a": 2.911, "c": 4.608}, "sites": [["Ti", "2c", "1/3", "2/3", 0.25]], "relaxed_in": "optB86b-vdW", "starting_structure": "a measured one from the Crystallography Open Database"}, "notes_on_the_results": {"notes": ["Sound, from the elastic constants by VASP's optB86b-vdW: in a polycrystal 6.19 km/s lengthwise and 3.17 in shear, from a bulk modulus of 117 GPa, a shear modulus of 47.1 GPa and a density of 4.70 g/cm³. Its acoustic impedance is 29.1 MRayl.", "The three waves' speeds in km/s are 6.24, 3.22 and 2.99 along a; 6.43, 2.99 and 2.99 along c. Over all directions they range from 2.99 to 6.43.", "Debye temperature: 411 K, from a mean speed of 3.54 km/s, which is over the single crystal's directions and weights the slowest waves most.", "Cahill's model gives 0.92 W/(m K) at 300 K for the conductivity that its lattice would have as a glass, which is roughly the least that it could have.", "In optB86b-vdW it is a metal, whose electrons carry and scatter heat, so Slack's estimate is left out."]}, "run_times": {"this_calculation": ["The learned potential PET-OMat, finite-difference Hessian to precondition DFT's relaxation, 4 runs (2 atoms): 1 to 10 s each on 4 vCPUs (Intel Xeon), summing to 21 s.", "VASP, optB86b-vdW relaxation in a fixed cell for the elastic constants, 4 runs (2 atoms, 14,112 k-points): from 79 s (1 step) to 14 min (4 steps) on 16 vCPUs, summing to 24 min.", "Together these used 6.5 vCPU-hours."]}}